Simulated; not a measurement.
{"formula": "Li2Hf(BO3)2", "space_group": "P-3", "property": "spin–orbit splittings at the band edges", "method": {"name": "r²SCAN with spin–orbit coupling", "program": "dft", "known_error": "In our tests on 11 semiconductors with no atom heavier than tellurium, r²SCAN's split-off energies were typically 5% under the measured ones (in Carrier and Wei, arXiv:cond-mat/0403409), while its gaps are usually too narrow, and its spin splittings have had only one test against measurement (Sakano et al., arXiv:1205.3005)."}, "notes": ["The bands, and so the gap, were made self-consistent with spin–orbit coupling, with no atom moved.", "The crystal has an inversion, which with time reversal keeps every level twofold, so no band's spins are split.", "Coordinates of k are in the reciprocal axes of the conventional cell.", "The remaining notes are on the crystal's structure and ground state.", "The gap in r²SCAN+rVV10 is typically 20 to 30% too narrow, by our tests."], "values": {"r²SCAN_gap_without_the_coupling_eV": 5.72, "r²SCAN_gap_with_the_coupling_eV": 5.7, "valence_top_at": "near k = (0.01, 0.49, 0.02)", "conduction_bottom_at": "L", "valence_spin_splitting_meV": 0, "valence_spin_splitting_coefficient_α_eV_Å": 0, "conduction_spin_splitting_meV": 0, "conduction_spin_splitting_coefficient_α_eV_Å": 0}, "structure": {"cell": {"a": 4.871, "c": 5.648}, "sites": [["Li", "2d", "1/3", "2/3", 0.3144], ["Hf", "1a", 0, 0, 0], ["B", "2d", "1/3", "2/3", 0.786], ["O", "6g", 0.063, 0.374, 0.7832]], "relaxed_in": "r²SCAN+rVV10", "starting_structure": "a calculated one from the Alexandria database"}, "ground_state": {"method": "r²SCAN+rVV10", "program": "dft", "energy_above_hull_meV_per_atom": 98, "magnetic_order": "none"}, "notes_on_the_results": {"notes": ["Without the coupling, neither edge is a threefold level that lies clear of the other bands, so no split-off energy is given."]}, "run_times": {"this_property": ["r²SCAN single point, 2 runs (11 atoms): 8 s (81 k-points) and 24 s (375 k-points) on 4 vCPUs (Intel Xeon).", "r²SCAN single point with band energies, 3 runs (11 atoms, 81 k-points): from 10 s (bands at 45 k-points) to 18 s (bands at 106 k-points) on 4 vCPUs (Intel Xeon), summing to 38 s.", "r²SCAN+SOC single point with band energies (11 atoms, 81 k-points, with a search for the band edges over many further k-points): 8 s on 16 vCPUs (Intel Xeon).", "Together these used 6.8 vCPU-minutes."]}}